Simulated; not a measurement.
{"formula": "Mg3Ni4Ga2", "space_group": "C2/m", "property": "orbital make-up of the electronic states", "method": {"name": "r²SCAN, with Löwdin's projections of the states", "program": "our DFT code", "known_error": "In our tests on 61 crystals, our DFT code and VASP agreed within 0.05 eV on a centre and 1 point on a share nine times in ten, but another choice of orbitals often changes a share by 10 to 60% of itself, and typically moves a centre by 0.1 eV, or by 0.3 for an early metal's d and 0.7 for a metal's p."}, "notes": ["Our DFT code projects the states on free atoms' orbitals, made orthogonal by Löwdin's method, and our own script averages over energy, so counts and shares are approximate.", "A shell's centre is the mean energy of the middle 80% of its filled states, over all its element's atoms, and its marks are the means around their 10% and 90% points. Its count includes its share of the bonds, so a formally empty shell has one too.", "Energies are from the Fermi level, and states are counted down to −12 eV, or −17 for Ga 4s and Ga 4p. A shell may have gaps between its marks, so its centre is a mean and needn't be a level. Weight in a distant band can pull a mark far out, and the centre too.", "Densities of states are of both spins, and are converged to about 5%, except beside narrow peaks and in dips. Those at the Fermi level are averaged over about 0.1 eV, so beside a steep edge they take in its tail.", "The rest of the states lies in shells that aren't named, such as most elements' outer s, or in no orbital, as between the atoms. Most metals' empty p shells aren't projected on, so their neighbours' counts and shares take in part of that weight."], "structure": {"cell": {"a": 8.93, "b": 3.981, "c": 7.701, "beta": 98.63}, "sites": [["Mg", "2a", 0, 0, 0], ["Mg", "4i", 0.3779, 0, 0.6082], ["Ni", "4i", 0.0889, 0, 0.6329], ["Ni", "4i", 0.2721, 0, 0.9148], ["Ga", "4i", 0.3084, 0, 0.2308]], "relaxed_in": "r²SCAN", "starting_structure": "a calculated one from the Alexandria database"}, "values": {"filled_shells": {"Ni 3d": {"electrons_per_atom": 9.0, "centre_eV": -1.78, "lower_mark_eV": -3.1, "upper_mark_eV": -0.8}, "Ga 4s": {"electrons_per_atom": 1.4, "centre_eV": -7.06, "lower_mark_eV": -8.9, "upper_mark_eV": -2.7}, "Ga 4p": {"electrons_per_atom": 3.0, "centre_eV": -3.37, "lower_mark_eV": -5.5, "upper_mark_eV": -0.7}}, "states_at_the_fermi_level_per_eV_per_atom": 0.48, "mean_states_per_eV_per_atom_in_ranges_from_the_fermi_level": {"−1.5 to 0 eV": 1.28, "−0.3 to 0 eV": 0.57, "0 to 0.3 eV": 0.43, "0 to 1.5 eV": 0.36}, "shares_at_the_fermi_level_percent": {"Ni 3d": 49, "Ga 4p": 26, "Ga 4s": 3, "the rest": 22}, "states_at_the_fermi_level_per_eV_per_atom_of_its_element": {"Ni 3d": 0.53, "Ga 4s": 0.061, "Ga 4p": 0.57}}, "ground_state": {"method": "r²SCAN", "program": "our DFT code", "energy_above_hull_meV_per_atom": 117, "magnetic_order": "none"}, "notes_on_the_results": {"notes": ["Within 1.5 eV of the Fermi level the density of states, per eV and atom and averaged over about 0.1 eV, is highest (2.64) at −1.35 eV. It stays above half of that from −1.98 to −1.12 eV, which reaches beyond those 1.5 eV. Within 1.5 eV of the Fermi level it is lowest (0.20) at the upper end of that range."]}, "run_times": {"this_property": ["Our DFT code, r²SCAN single point with density of states (9 atoms, 500 k-points, 2,916-point k-mesh for the density of states): 70 s on 16 vCPUs (Intel Xeon)."]}}